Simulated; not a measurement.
{"formula": "BaLa2WO7", "space_group": "P2_1/c", "property": "band gap", "method": {"name": "HSE06, without phonons or spin–orbit coupling, but for the values that name the coupling", "program": "dft"}, "notes": ["HSE06's band edges were sought on its k-mesh, at points where the ground state's bands lie at or near their edges, and where its own levels pointed to a narrower gap. So a place that symmetry doesn't fix is usually taken from those bands, and is only rough.", "The change that spin–orbit coupling makes to the gap is from HSE06 made self-consistent with it.", "Coordinates of k are in the reciprocal axes of the conventional cell."], "values": {"band_gap_eV": 4.44, "gap_type": "indirect, but nearly direct", "valence_top_at": "near k = (0.25, 0, 0.25)", "conduction_bottom_at": "zone-boundary point k = (0.5, 0, 0)", "least_direct_gap_eV": 4.46, "least_direct_gap_at": "near k = (0.4, 0, 0.16)", "band_gap_with_spin_orbit_eV": 4.39, "least_direct_gap_with_spin_orbit_eV": 4.41}, "structure": {"cell": {"a": 8.906, "b": 5.84, "c": 12.882, "beta": 105.07}, "sites": [["Ba", "4e", 0.0177, 0.0173, 0.3654], ["La", "4e", 0.3042, 0.5127, 0.4162], ["La", "4e", 0.4332, 0.0176, 0.6319], ["W", "4e", 0.2182, 0.0264, 0.1616], ["O", "4e", 0.0045, 0.0262, 0.1572], ["O", "4e", 0.1932, 0.2383, 0.0418], ["O", "4e", 0.2051, 0.7306, 0.5692], ["O", "4e", 0.2423, 0.1891, 0.7479], ["O", "4e", 0.2649, 0.6458, 0.7927], ["O", "4e", 0.4425, 0.047, 0.1784], ["O", "4e", 0.4948, 0.2381, 0.4901]], "relaxed_in": "r²SCAN", "starting_structure": "a calculated one from the Materials Project"}, "ground_state": {"method": "r²SCAN", "program": "dft", "energy_above_hull_meV_per_atom": 0, "band_gap_eV": 3.43, "band_gap_with_spin_orbit_eV": 3.39, "magnetic_order": "none"}, "notes_on_the_results": {"notes": ["At their nearest, the two edges' k-points lie 0.19 Å⁻¹ apart."], "on_the_method": {"known_error": "In our tests on 35 oxides of early transition metals to which it gave over 4 eV, HSE06's gap was always wider than the measured one, mostly an edge of absorption, by 1.0 eV on average."}}, "run_times": {"this_property": ["HSE06 single point with band energies (44 atoms, 12 k-points, bands at 8 k-points): 59 s on 32 vCPUs (AMD EPYC).", "HSE06 single point with band energies (44 atoms, 9 k-points, bands at 3 k-points): 52 s on 16 vCPUs (AMD EPYC).", "HSE06+SOC single point with band energies (44 atoms, 9 k-points, bands at 3 k-points): 15 min on 8 vCPUs (AMD EPYC).", "Together these used 2.8 vCPU-hours."]}}